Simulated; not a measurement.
{"formula": "La2Ni2Al", "space_group": "C2/c", "property": "surface energy and work function", "of": {"face": "(0 0 1)", "terminations": ["Al, with La at 0.79 Å beneath it as cut", "La, with 2 Ni at 1.14 Å beneath it as cut"]}, "method": {"name": "r²SCAN on a slab", "program": "dft", "known_error": "In our r²SCAN tests, work functions were 0.2 eV too low on average and up to 0.7 (37 faces of 16 crystals), and five elements' mean surface energies within 21% of measurement; compounds' are untested."}, "notes": ["The slab has no spin, so any moment that Ni would take up at the face is left out.", "The surface stress is rough: in our test on one face of a metal, it went from 0.8 to 1.9 N/m with the mesh and the thickness.", "The cut breaks 14.8 La–Al (3.25 to 3.42 Å), 14.8 La–Ni (3.05 to 3.12 Å), 11.1 La–La (3.58 to 3.61 Å) and 7.4 Ni–Al (2.58 to 2.60 Å) bonds per nm², for the two new faces together.", "The slab's two sides differ, so its energy and stress are their means, and any pair of numbers is in the order of the terminations.", "The slab is bare and stoichiometric. A learned potential (PET-OMat) chose its cut and starting positions, from which r²SCAN relaxed it, with its middle held. A reconstruction may have been missed, and no other thickness was tried."], "values": {"mean_surface_energy_J_per_m2": 1.24, "work_function_eV": [3.44, 2.19], "mean_tensile_surface_stress_averaged_over_directions_N_per_m": 0.9, "outer_atoms_move_out_from_slab_middle_A": [{"Al": -0.36}, {"La": -0.04}]}, "structure": {"cell": {"a": 9.613, "b": 5.607, "c": 7.998, "beta": 104.87}, "sites": [["La", "8f", 0.1469, 0.1539, 0.1475], ["Ni", "8f", 0.1312, 0.3668, 0.5027], ["Al", "4e", 0, 0.636, 0.25]], "relaxed_in": "r²SCAN", "starting_structure": "a calculated one from the Alexandria database", "slab": {"atoms": 20, "thickness_A": 15.5, "surface_cell": {"a": 5.56, "b": 5.56, "gamma": 60.5}}}, "ground_state": {"method": "r²SCAN", "program": "dft", "energy_above_hull_meV_per_atom": 15, "magnetic_order": "none"}, "notes_on_the_results": {"notes": ["Another cut of this face gives 1.15 J/m².", "Another cut of this face gives 1.17 J/m²."]}, "run_times": {"this_property": ["The learned potential PET-OMat, first guess at the structure, which DFT may not use (10 atoms): 10 s on 4 vCPUs (AMD EPYC).", "The learned potential PET-OMat, screening and relaxations of candidate slabs, 3 runs (at most 112 atoms): from 38 s (1 face) to 3.8 min (15 faces) on 16 vCPUs (Intel Xeon), summing to 5.3 min.", "r²SCAN relaxation in a fixed cell, 6 runs (cell with vacuum): from 35 s (30 atoms, 35 k-points, 5 steps) to 4.3 min (40 atoms, 28 k-points, 6 steps) on 16 vCPUs, summing to 10 min.", "r²SCAN single point, 11 runs: from 16 s (10 atoms, 900 k-points) to 3.1 min (20 atoms, 540 k-points) on 16 vCPUs, summing to 14 min.", "Together these used 7.9 vCPU-hours.", "These runs were for 6 cuts of its faces together."]}}